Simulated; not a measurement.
{"formula": "UNi4Sn", "space_group": "F-43m", "property": "relaxed structure and formation energy", "method": {"name": "r²SCAN", "program": "dft", "known_error": "On compounds of Pa to Cm in our tests, with or without rVV10, it missed over 50 measured formation enthalpies by 0.07 to 0.08 eV per atom and 147 volumes by 2.2% on average."}, "notes": ["A learned potential took the relaxation's first steps, and DFT finished it. No distortion of lower symmetry was looked for, except any that an order of spins or orbitals brings, so the crystal may be unstable against one.", "The values with spin–orbit coupling rest on a further run, with no atom moved and the spins started along c. All the others leave it out. With Pa to Cm we haven't tested the coupling's effect on the formation energy, which can differ much between functionals.", "The hull is built from a list of measured and predicted phases of these elements, in the same method. Most of those were relaxed by a learned potential and then loosely by DFT, which in a few left the potential's cell as it was.", "In our tests the cohesive energies of 22 transition metals missed by 0.4 eV per atom on average, and a compound carries its elements' errors in proportion.", "In our tests the cohesive energies of Th to Cm missed by up to 1 eV per atom.", "The states at the Fermi level are averaged over about 0.1 eV.", "Our list of phases has no other structure of this formula, so none was compared.", "r²SCAN puts grey tin, the reference for Sn, about 0.1 eV per atom too far below white tin, the metal (against the real difference in Mehl et al., arXiv:2010.07168). So a metal's formation energy can be about 0.1 eV too high for each Sn atom, as our fit to measured intermetallics also finds, with a wide scatter. That changes its energy above the hull only where elemental Sn is a competing phase.", "A partly filled 5f shell has several states in r²SCAN, and a calculation can end in one that is up to 0.1 eV per atom above the lowest, with another gap and another ranking of the magnetic orders. In our tests, r²SCAN's volumes for metals with moments on uranium ran from 4% too small to 7% too large.", "The moments on uranium are the spins alone, without the orbital moment, which opposes the spin and is usually as large or larger. The real moments on uranium, and their order, may be quite different, and in many such metals they vanish.", "Uranium has no stable isotope, so this crystal is radioactive.", "DFT can miss strong correlation in the 5f bands of uranium, so the real states at the Fermi level may be quite different.", "r²SCAN can give a metal moments that are too large, or that the real one lacks, and can choose the wrong order."], "caution": "Some of these results are doubtful; see the notes after them.", "values": {"formation_energy_eV_per_atom": -0.224, "energy_above_hull_meV_per_atom": 31, "cohesive_energy_eV_per_atom": 4.78, "band_gap_eV": 0.0, "states_at_fermi_level_per_eV_per_atom": 0.89, "unenhanced_sommerfeld_coefficient_mJ_per_K2_per_mol_of_atoms": 2.1, "density_g_per_cm3": 11.39, "volume_Å3_per_atom": 14.37, "magnetic_order": "antiferromagnetic", "kind_of_order_is_decided_in_this_method": false, "net_moment_μB_per_formula_unit": 0.0, "formation_energy_with_spin_orbit_eV_per_atom": -0.244, "band_gap_with_spin_orbit_eV": 0.0, "states_at_fermi_level_with_spin_orbit_per_eV_per_atom": 1.0, "dimensions_of_bonding": 3, "is_polar": false, "nearest_neighbours_Å": {"Ni–Ni": 2.46, "Ni–Sn": 2.91, "U–Ni": 2.91}, "neighbours": {"U": "12 Ni at 2.91 Å and 4 Sn at 3.04 Å", "Ni": "6 Ni (3 at 2.46 and 3 at 2.50 Å), 3 Sn at 2.91 Å and 3 U at 2.91 Å [icosahedron]", "Sn": "12 Ni at 2.91 Å and 4 U at 3.04 Å"}, "lowest_mixture_of_other_formulas": [{"formula": "UNi4", "space_group": "C2/m", "share_of_atoms": 0.595, "formation_energy_eV_per_atom": -0.24, "structure_is_by_analogy": true}, {"formula": "Ni6Sn5", "space_group": "C2/c", "share_of_atoms": 0.262, "formation_energy_eV_per_atom": -0.226, "structure_is_from": "our own calculations"}, {"formula": "UNiSn", "space_group": "F-43m", "share_of_atoms": 0.143, "formation_energy_eV_per_atom": -0.366, "structure_is_from": "the Materials Project"}], "energy_above_that_mixture_meV_per_atom": 31}, "structure": {"cell": {"a": 7.012}, "sites": [["U", "4a", 0, 0, 0], ["Ni", "16e", 0.6241, 0.6241, 0.6241], ["Sn", "4c", 0.25, 0.25, 0.25]], "relaxed_in": "r²SCAN", "before_relaxation": {"source": "a calculated one from the Materials Project", "space_group": "F-43m", "cell": {"a": 7.024}, "sites": [["U", "4a", 0, 0, 0], ["Ni", "16e", 0.6247, 0.6247, 0.6247], ["Sn", "4c", 0.25, 0.25, 0.25]]}}, "notes_on_the_results": {"notes": ["The formation energy is relative to α-U, ferromagnetic fcc Ni and grey Sn.", "The relaxed crystal is itself among the listed phases, one from the Materials Project, and the Materials Project or the COD lists a sample in its space group.", "The magnetic order is undecided, since the lowest states are too close to rank with confidence.", "In its magnetic order, a distortion strains the crystal by up to 0.4%, which is averaged out in the structure that is given."]}, "run_times": {"relaxation_and_ground_state": ["r²SCAN single point, 7 runs: from 8 s (6 atoms, 8×8×8 k-mesh, light settings) to 2.7 min (12 atoms, 256 k-points, spin-polarised, light settings) on 4 vCPUs (AMD EPYC), summing to 6.9 min.", "r²SCAN single point, 3 runs (spin-polarised): from 36 s to 94 s (both of those: 12 atoms, 512 k-points) on 16 vCPUs (AMD EPYC), summing to 3.0 min.", "r²SCAN relaxation (6 atoms, 432 k-points, spin-polarised, 5 steps): 75 s on 4 vCPUs (AMD EPYC).", "r²SCAN relaxation, 2 runs (12 atoms, spin-polarised, 6 steps): 87 s (216 k-points) and 3.8 min (512 k-points) on 16 vCPUs (AMD EPYC).", "r²SCAN single point with band energies (12 atoms, 512 k-points, bands at 144 k-points, spin-polarised): 69 s on 16 vCPUs (AMD EPYC).", "r²SCAN single point with density of states (12 atoms, 108 k-points, 864-point k-mesh for the density of states, spin-polarised): 21 s on 16 vCPUs (AMD EPYC).", "r²SCAN+SOC single point with density of states (12 atoms, 108 k-points, 864-point k-mesh for the density of states): 4.4 min on 16 vCPUs (AMD EPYC).", "Together these used 4.3 vCPU-hours."]}}